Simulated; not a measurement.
{"material": "PtGe on 4H-SiC(0001)", "family": "contacts to silicon carbide", "design": {"semiconductor": "4H-SiC", "face": "(0001)", "contact": "PtGe"}, "name": "PtGe on 4H-SiC(0001)", "semiconductor": "4H-SiC", "semiconductor_face": "(0001)", "contact": "PtGe", "contact_structure": "MnP type", "contact_space_group": "Pnma", "spin": "none, so any magnetic order is left out", "terminating_element": null, "segregated_element": null, "method": "Periodic cells of alternating semiconductor and contact, each with two interfaces and its own orientation of the contact, which takes the strain. The learned potential PET-MAD chose each cell's endings and arrangement. Our DFT code then relaxed all but the semiconductor's middle in r²SCAN (PAW, 480 eV). A barrier joins r²SCAN's Fermi level to the bulk's HSE06 band edges through the electrostatic potential in that middle, with spin–orbit coupling in the valence edge. It is the named face's, and the interface energy is the mean of that face's and the opposite one's. The interface energy is against the bulk semiconductor and the strained contact, whose strain energy is the learned potential's, at the chemical potentials given, which are in the middle of any range that is left free, and against the pure element for any added atoms. That with no reservoir has each cell at the potentials that favour it least, of those that the two crystals allow. A relaxation has settled once its forces are under 0.12 eV/Å and the next step promises under 0.03 eV, or once they are under 0.35 eV/Å and two steps have gained under 0.03 eV.", "check_against_measurements": {"summary": "This method failed its comparison with measurements on such contacts. Against 8 published barriers of cleanly laid or reacted contacts on bare 6H-SiC, it was 0.39 eV off (root mean square), and 0.18 eV too high on average. Seven more, on oxygen-covered 3C-SiC, were 0.71 eV too low. Over all 15, the difference between two contacts was 0.51 eV off, which is worse than the 0.41 eV of predicting none, and had the right sign in only 12 of 23 pairs that differ by 0.2 eV or more. Most compounds, and interface energies, are unchecked. The calculated gaps are 0.11 to 0.14 eV under the measured ones in Hara's thesis (Kyoto University). So these values are this method's, and aren't known to be a real contact's.", "properties": {}}, "notes": ["on this polar face the barrier is rough, as the potential's slope in the semiconductor's middle is followed in a straight line to the face", "every interface is clean and at 0 K; the search lets the outer 3 to 4 Å of each crystal mix, which for a reactive metal can take up most or all of the contact, as that may be only 11 Å thick", "the search is short and can miss the lowest arrangement, and the barriers have no image lowering or band bending", "the k-mesh is shifted to leave out the zone's centre, so states at a band's very edge aren't sampled; a negative barrier means that the Fermi level lies in the band, and its size is rough", "VASP supplied the band edges' small steps from the k-mesh to the true extrema, and the spin–orbit shift", "the search could add or remove outer atoms, so the element that meets the contact needn't be the one that usually ends this face"], "electron_barrier_eV": 1.7, "hole_barrier_eV": 1.44, "hse06_band_gap_eV": 3.14, "interface_energy_J_per_m2": 1.25, "interface_energy_with_no_reservoir_J_per_m2": 1.99, "values_are": "means over the cells", "cells_without_a_result": 0, "barrier_standard_error_eV": 0.19, "barrier_standard_error_is": "from the 0.27 eV by which such a contact's cells usually scatter", "chemical_potentials_against_the_elements_eV": {"Si": -0.36, "C": -0.36, "Pt": -0.47, "Ge": -0.47}, "cells": [{"contact_face": "(100)", "contact_strains_percent": [0.5, -4.4], "area_angstrom2": 65.5, "formula": "C63Ge24Pt30Si72", "electron_barrier_eV": 1.79, "hole_barrier_eV": 1.35, "interface_energy_J_per_m2": 1.15, "rough_electron_barrier_at_the_opposite_face_eV": 1.09, "k_mesh": [4, 4, 1], "largest_force_eV_per_angstrom": 0.107, "relaxation_settled": true, "thickest_mixed_layer_angstrom": 0.0, "contact_atoms": 54, "contact_atoms_over_3.6_angstrom_from_the_semiconductors": 35, "structure_from_the_learned_potential": {"lattice_angstrom": [[6.152, 0.0, 0.0], [0.0, 10.655, 0.0], [-1.099, -0.504, 36.012]], "species": ["Pt", "Pt", "Pt", "Pt", "Pt", "Pt", "Ge", "Ge", "Ge", "Ge", "Ge", "Ge", "Pt", "Pt", "Pt", "Pt", "Pt", "Pt", "Si", "Si", "Si", "Si", "Si", "Si", "Si", "Si", "C", "C", "C", "C", "C", "C", "C", "C", "Si", "Si", "Si", "Si", "Si", "Si", "Si", "Si", "C", "C", "C", "C", "C", "C", "C", "C", "Si", "Si", "Si", "Si", "Si", "Si", "Si", "Si", "C", "C", "C", "C", "C", "C", "C", "C", "Si", "Si", "Si", "Si", "Si", "Si", "Si", "Si", "C", "C", "C", "C", "C", "C", "C", "C", "Si", "Si", "Si", "Si", "Si", "Si", "Si", "Si", "C", "C", "C", "C", "C", "C", "C", "C", "Si", "Si", "Si", "Si", "Si", "Si", "Si", "Si", "C", "C", "C", "C", "C", "C", "C", "C", "Si", "Si", "Si", "Si", "Si", "Si", "Si", "Si", "C", "C", "C", "C", "C", "C", "C", "C", "Si", "Si", "Si", "Si", "Si", "Si", "Si", "Si", "C", "C", "C", "C", "C", "C", "C", "Si", "Si", "Si", "Si", "Si", "Si", "Si", "Si", "Pt", "Pt", "Pt", "Pt", "Pt", "Pt", "Ge", "Ge", "Ge", "Ge", "Ge", "Ge", "Pt", "Pt", "Pt", "Pt", "Pt", "Pt", "Ge", "Ge", "Ge", "Ge", "Ge", "Ge", "Pt", "Pt", "Pt", "Pt", "Pt", "Pt", "Ge", "Ge", "Ge", "Ge", "Ge", "Ge"], "cartesian_positions_angstrom": [[2.704, 1.161, -14.677], [0.204, 6.563, -14.599], [0.22, 3.038, -14.673], [2.597, 4.756, -14.613], [2.606, 8.431, -14.414], [0.218, 10.116, -14.381], [3.85, 6.539, -13.508], [4.025, 2.972, -13.522], [4.046, 10.22, -13.288], [1.029, 1.392, -12.902], [0.934, 4.756, -12.718], [0.898, 8.372, -12.586], [5.494, 6.662, -11.738], [3.246, 8.688, -11.289], [5.857, 10.406, -11.282], [3.22, 5.178, -11.144], [4.667, 2.655, -11.12], [1.634, 2.835, -10.992], [1.36, 9.346, -9.868], [0.077, 1.622, -9.778], [5.031, 4.549, -9.774], [2.746, 6.985, -9.76], [4.154, 10.123, -9.711], [3.132, 1.589, -9.7], [0.343, 7.13, -9.676], [1.321, 4.748, -9.631], [1.522, 9.74, -7.953], [4.655, 4.449, -7.9], [0.018, 1.739, -7.9], [3.069, 7.083, -7.888], [4.563, 9.776, -7.897], [3.091, 1.801, -7.84], [6.13, 7.102, -7.826], [1.56, 4.465, -7.802], [6.119, 8.887, -7.272], [3.102, 3.574, -7.26], [1.556, 0.862, -7.268], [4.611, 6.211, -7.247], [3.048, 8.861, -7.26], [0.022, 3.539, -7.244], [4.616, 0.891, -7.226], [1.53, 6.23, -7.18], [3.065, 8.875, -5.365], [-0.013, 8.889, -5.368], [4.62, 0.888, -5.346], [3.089, 3.558, -5.357], [1.545, 0.876, -5.368], [0.007, 3.538, -5.353], [4.608, 6.214, -5.352], [1.536, 6.223, -5.314], [4.606, 9.766, -4.723], [1.53, 9.763, -4.725], [0.008, 1.768, -4.72], [4.62, 4.437, -4.72], [3.079, 1.779, -4.727], [1.544, 4.436, -4.718], [-0.009, 7.11, -4.718], [3.076, 7.104, -4.712], [4.614, 9.767, -2.836], [1.538, 9.767, -2.836], [0.0, 1.776, -2.836], [4.614, 4.44, -2.836], [3.076, 1.776, -2.836], [1.538, 4.44, -2.836], [0.0, 7.103, -2.836], [3.076, 7.103, -2.836], [0.0, 0.0, -2.205], [3.076, 0.0, -2.205], [1.538, 2.664, -2.205], [0.0, 5.327, -2.205], [4.614, 2.664, -2.205], [3.076, 5.327, -2.205], [1.538, 7.991, -2.205], [4.614, 7.991, -2.205], [0.0, 0.0, -0.312], [3.076, 0.0, -0.312], [1.538, 2.664, -0.312], [0.0, 5.327, -0.312], [4.614, 2.664, -0.312], [3.076, 5.327, -0.312], [1.538, 7.991, -0.312], [4.614, 7.991, -0.312], [4.614, 9.767, 0.312], [1.538, 9.767, 0.312], [0.0, 1.776, 0.312], [4.614, 4.44, 0.312], [3.076, 1.776, 0.312], [1.538, 4.44, 0.312], [0.0, 7.103, 0.312], [3.076, 7.103, 0.312], [4.614, 9.767, 2.199], [1.538, 9.767, 2.199], [0.0, 1.776, 2.199], [4.614, 4.44, 2.199], [3.076, 1.776, 2.199], [1.538, 4.44, 2.199], [0.0, 7.103, 2.199], [3.076, 7.103, 2.199], [3.076, 8.879, 2.83], [0.0, 8.879, 2.83], [4.614, 0.888, 2.83], [3.076, 3.552, 2.83], [1.538, 0.888, 2.83], [0.0, 3.552, 2.83], [4.614, 6.215, 2.83], [1.538, 6.215, 2.83], [3.072, 8.875, 4.724], [-0.003, 8.876, 4.725], [4.62, 0.891, 4.713], [3.077, 3.559, 4.73], [1.558, 0.883, 4.717], [0.002, 3.558, 4.723], [4.607, 6.214, 4.745], [1.53, 6.22, 4.729], [4.61, 9.769, 5.333], [1.535, 9.761, 5.349], [0.016, 1.774, 5.309], [4.615, 4.434, 5.371], [3.092, 1.786, 5.348], [1.536, 4.448, 5.358], [-0.006, 7.104, 5.369], [3.06, 7.105, 5.367], [0.054, 1.756, 7.163], [4.599, 9.777, 7.207], [1.536, 4.453, 7.249], [1.526, 9.762, 7.244], [3.108, 1.793, 7.248], [3.038, 7.111, 7.266], [6.13, 7.109, 7.272], [4.62, 4.426, 7.282], [3.067, 0.014, 7.838], [6.136, 10.654, 7.838], [1.555, 2.673, 7.844], [4.576, 8.013, 7.858], [4.698, 2.622, 7.879], [3.077, 5.33, 7.903], [6.143, 5.326, 7.91], [1.497, 8.01, 7.932], [3.031, 0.052, 9.692], [4.518, 8.058, 9.72], [1.393, 2.698, 9.73], [6.047, 0.097, 9.744], [3.043, 5.375, 9.781], [6.134, 5.339, 9.806], [1.413, 8.085, 9.924], [5.773, 1.974, 10.009], [4.541, 9.822, 10.418], [5.979, 7.126, 10.443], [1.533, 4.447, 10.444], [1.472, 9.962, 10.455], [3.026, 7.169, 10.475], [2.697, 1.666, 10.594], [4.575, 4.806, 10.756], [4.441, 2.701, 11.821], [4.666, 6.508, 12.429], [2.089, 0.582, 12.604], [2.228, 7.804, 12.74], [2.153, 4.294, 12.729], [4.487, 9.546, 12.767], [0.561, 2.468, 13.122], [0.687, 6.051, 13.442], [0.63, 9.524, 13.538], [3.888, 0.772, 14.298], [3.957, 4.251, 14.37], [3.866, 7.834, 14.579], [5.372, 2.466, 15.286], [5.316, 6.013, 15.455], [1.524, 0.708, 15.466], [1.478, 7.835, 15.567], [1.526, 4.253, 15.541], [5.237, 9.667, 15.595], [2.901, 6.038, 16.583], [2.874, 9.628, 16.615], [2.944, 2.486, 16.529], [5.975, 7.838, 17.384], [5.988, 0.765, 17.33], [5.976, 4.306, 17.333], [4.573, 6.09, 18.453], [4.592, 9.618, 18.49], [4.597, 2.538, 18.395], [2.217, 7.845, 18.514], [2.205, 0.725, 18.435], [2.207, 4.334, 18.446], [0.791, 6.096, 19.598], [0.768, 9.584, 19.593], [0.834, 2.519, 19.505], [3.848, 7.886, 20.429], [3.936, 0.708, 20.293], [3.855, 4.306, 20.317]]}, "structure_relaxed_in_r2scan": {"lattice_angstrom": [[6.152, 0.0, 0.0], [0.0, 10.655, 0.0], [-1.072, -0.578, 35.996]], "species": ["Pt", "Pt", "Pt", "Pt", "Pt", "Pt", "Ge", "Ge", "Ge", "Ge", "Ge", "Ge", "Pt", "Pt", "Pt", "Pt", "Pt", "Pt", "Si", "Si", "Si", "Si", "Si", "Si", "Si", "Si", "C", "C", "C", "C", "C", "C", "C", "C", "Si", "Si", "Si", "Si", "Si", "Si", "Si", "Si", "C", "C", "C", "C", "C", "C", "C", "C", "Si", "Si", "Si", "Si", "Si", "Si", "Si", "Si", "C", "C", "C", "C", "C", "C", "C", "C", "Si", "Si", "Si", "Si", "Si", "Si", "Si", "Si", "C", "C", "C", "C", "C", "C", "C", "C", "Si", "Si", "Si", "Si", "Si", "Si", "Si", "Si", "C", "C", "C", "C", "C", "C", "C", "C", "Si", "Si", "Si", "Si", "Si", "Si", "Si", "Si", "C", "C", "C", "C", "C", "C", "C", "C", "Si", "Si", "Si", "Si", "Si", "Si", "Si", "Si", "C", "C", "C", "C", "C", "C", "C", "C", "Si", "Si", "Si", "Si", "Si", "Si", "Si", "Si", "C", "C", "C", "C", "C", "C", "C", "Si", "Si", "Si", "Si", "Si", "Si", "Si", "Si", "Pt", "Pt", "Pt", "Pt", "Pt", "Pt", "Ge", "Ge", "Ge", "Ge", "Ge", "Ge", "Pt", "Pt", "Pt", "Pt", "Pt", "Pt", "Ge", "Ge", "Ge", "Ge", "Ge", "Ge", "Pt", "Pt", "Pt", "Pt", "Pt", "Pt", "Ge", "Ge", "Ge", "Ge", "Ge", "Ge"], "cartesian_positions_angstrom": [[2.672, 1.181, -14.669], [0.139, 6.663, -14.639], [0.16, 3.124, -14.62], [2.52, 4.84, -14.536], [2.567, 8.506, -14.404], [0.17, 10.168, -14.396], [3.802, 6.615, -13.459], [3.949, 3.022, -13.49], [4.017, 10.307, -13.244], [1.004, 1.438, -12.906], [0.856, 4.76, -12.685], [0.849, 8.398, -12.612], [5.516, 6.662, -11.766], [3.231, 8.666, -11.316], [5.886, 10.441, -11.285], [3.248, 5.143, -11.135], [4.693, 2.62, -11.132], [1.688, 2.792, -10.972], [1.355, 9.345, -9.885], [0.106, 1.63, -9.764], [5.042, 4.511, -9.773], [2.738, 6.954, -9.778], [4.165, 10.098, -9.741], [3.173, 1.572, -9.674], [0.341, 7.131, -9.695], [1.335, 4.72, -9.63], [1.527, 9.736, -7.961], [4.664, 4.435, -7.899], [0.026, 1.734, -7.885], [3.071, 7.074, -7.902], [4.566, 9.771, -7.91], [3.105, 1.795, -7.826], [6.138, 7.093, -7.838], [1.562, 4.462, -7.798], [6.122, 8.879, -7.286], [3.106, 3.568, -7.259], [1.564, 0.858, -7.263], [4.615, 6.202, -7.257], [3.053, 8.853, -7.272], [0.03, 3.533, -7.232], [4.624, 0.881, -7.216], [1.535, 6.221, -7.18], [3.068, 8.868, -5.368], [-0.01, 8.883, -5.374], [4.626, 0.879, -5.338], [3.091, 3.553, -5.354], [1.55, 0.87, -5.362], [0.009, 3.534, -5.343], [4.61, 6.208, -5.356], [1.538, 6.219, -5.314], [4.609, 9.76, -4.727], [1.534, 9.758, -4.73], [0.012, 1.763, -4.719], [4.62, 4.435, -4.721], [3.084, 1.775, -4.728], [1.548, 4.433, -4.72], [-0.008, 7.107, -4.724], [3.079, 7.1, -4.716], [4.614, 9.767, -2.836], [1.538, 9.767, -2.836], [0.0, 1.776, -2.836], [4.614, 4.44, -2.836], [3.076, 1.776, -2.836], [1.538, 4.44, -2.836], [0.0, 7.103, -2.836], [3.076, 7.103, -2.836], [0.0, 0.0, -2.205], [3.076, 0.0, -2.205], [1.538, 2.664, -2.205], [0.0, 5.327, -2.205], [4.614, 2.664, -2.205], [3.076, 5.327, -2.205], [1.538, 7.991, -2.205], [4.614, 7.991, -2.205], [0.0, 0.0, -0.312], [3.076, 0.0, -0.312], [1.538, 2.664, -0.312], [0.0, 5.327, -0.312], [4.614, 2.664, -0.312], [3.076, 5.327, -0.312], [1.538, 7.991, -0.312], [4.614, 7.991, -0.312], [4.614, 9.767, 0.312], [1.538, 9.767, 0.312], [0.0, 1.776, 0.312], [4.614, 4.44, 0.312], [3.076, 1.776, 0.312], [1.538, 4.44, 0.312], [0.0, 7.103, 0.312], [3.076, 7.103, 0.312], [4.614, 9.767, 2.199], [1.538, 9.767, 2.199], [0.0, 1.776, 2.199], [4.614, 4.44, 2.199], [3.076, 1.776, 2.199], [1.538, 4.44, 2.199], [0.0, 7.103, 2.199], [3.076, 7.103, 2.199], [3.076, 8.879, 2.83], [0.0, 8.879, 2.83], [4.614, 0.888, 2.83], [3.076, 3.552, 2.83], [1.538, 0.888, 2.83], [0.0, 3.552, 2.83], [4.614, 6.215, 2.83], [1.538, 6.215, 2.83], [3.074, 8.874, 4.72], [-0.001, 8.874, 4.72], [4.623, 0.888, 4.709], [3.081, 3.556, 4.725], [1.56, 0.878, 4.711], [0.006, 3.554, 4.72], [4.609, 6.215, 4.743], [1.532, 6.217, 4.727], [4.613, 9.769, 5.334], [1.536, 9.759, 5.35], [0.022, 1.769, 5.312], [4.619, 4.434, 5.372], [3.094, 1.784, 5.348], [1.541, 4.444, 5.36], [-0.001, 7.104, 5.372], [3.061, 7.107, 5.368], [0.062, 1.755, 7.157], [4.605, 9.777, 7.202], [1.546, 4.449, 7.246], [1.531, 9.761, 7.245], [3.11, 1.792, 7.241], [3.045, 7.112, 7.266], [6.138, 7.107, 7.276], [4.626, 4.428, 7.275], [3.073, 0.018, 7.836], [6.139, 10.659, 7.841], [1.56, 2.668, 7.853], [4.583, 8.017, 7.858], [4.709, 2.621, 7.873], [3.085, 5.332, 7.903], [6.152, 5.32, 7.911], [1.506, 8.01, 7.934], [3.037, 0.061, 9.683], [4.524, 8.07, 9.721], [1.399, 2.699, 9.739], [6.036, 0.11, 9.741], [3.047, 5.381, 9.78], [6.138, 5.339, 9.801], [1.416, 8.093, 9.951], [5.77, 1.982, 10.032], [4.534, 9.826, 10.409], [5.971, 7.12, 10.445], [1.538, 4.452, 10.437], [1.468, 9.988, 10.452], [3.047, 7.169, 10.482], [2.677, 1.649, 10.63], [4.574, 4.815, 10.774], [4.429, 2.711, 11.85], [4.709, 6.49, 12.439], [2.054, 0.566, 12.631], [2.221, 7.778, 12.729], [2.11, 4.255, 12.717], [4.491, 9.579, 12.768], [0.545, 2.453, 13.112], [0.705, 6.003, 13.487], [0.622, 9.502, 13.582], [3.896, 0.78, 14.292], [3.938, 4.25, 14.328], [3.853, 7.843, 14.533], [5.376, 2.483, 15.257], [5.28, 6.033, 15.462], [1.531, 0.705, 15.475], [1.476, 7.864, 15.564], [1.549, 4.273, 15.554], [5.225, 9.638, 15.609], [2.877, 6.047, 16.58], [2.868, 9.65, 16.62], [2.954, 2.492, 16.528], [5.942, 7.834, 17.375], [5.964, 0.815, 17.285], [5.956, 4.264, 17.282], [4.557, 6.061, 18.417], [4.579, 9.644, 18.472], [4.563, 2.556, 18.438], [2.199, 7.829, 18.484], [2.183, 0.76, 18.453], [2.162, 4.345, 18.471], [0.779, 6.097, 19.604], [0.763, 9.588, 19.573], [0.795, 2.534, 19.542], [3.808, 7.893, 20.407], [3.931, 0.711, 20.29], [3.814, 4.316, 20.318]]}}, {"contact_face": "(001)", "contact_strains_percent": [6.5, -4.4], "area_angstrom2": 65.5, "formula": "C72Ge24Pt31Si80", "electron_barrier_eV": 1.61, "hole_barrier_eV": 1.53, "interface_energy_J_per_m2": 1.35, "rough_electron_barrier_at_the_opposite_face_eV": 0.99, "k_mesh": [4, 4, 1], "largest_force_eV_per_angstrom": 0.194, "relaxation_settled": true, "thickest_mixed_layer_angstrom": 0.0, "contact_atoms": 55, "contact_atoms_over_3.6_angstrom_from_the_semiconductors": 36, "structure_from_the_learned_potential": {"lattice_angstrom": [[6.152, 0.0, 0.0], [0.0, 10.655, 0.0], [0.448, -1.7, 38.84]], "species": ["Pt", "Pt", "Pt", "Ge", "Ge", "Ge", "Ge", "Ge", "Ge", "Pt", "Pt", "Pt", "Pt", "Pt", "Pt", "Si", "Si", "Si", "Si", "Si", "Si", "Si", "Si", "C", "C", "C", "C", "C", "C", "C", "C", "Si", "Si", "Si", "Si", "Si", "Si", "Si", "Si", "C", "C", "C", "C", "C", "C", "C", "C", "Si", "Si", "Si", "Si", "Si", "Si", "Si", "Si", "C", "C", "C", "C", "C", "C", "C", "C", "Si", "Si", "Si", "Si", "Si", "Si", "Si", "Si", "C", "C", "C", "C", "C", "C", "C", "C", "Si", "Si", "Si", "Si", "Si", "Si", "Si", "Si", "C", "C", "C", "C", "C", "C", "C", "C", "Si", "Si", "Si", "Si", "Si", "Si", "Si", "Si", "C", "C", "C", "C", "C", "C", "C", "C", "Si", "Si", "Si", "Si", "Si", "Si", "Si", "Si", "C", "C", "C", "C", "C", "C", "C", "C", "Si", "Si", "Si", "Si", "Si", "Si", "Si", "Si", "C", "C", "C", "C", "C", "C", "C", "C", "Si", "Si", "Si", "Si", "Si", "Si", "Si", "Si", "C", "C", "C", "C", "C", "C", "C", "C", "Si", "Si", "Si", "Si", "Si", "Si", "Si", "Si", "Pt", "Pt", "Pt", "Pt", "Pt", "Pt", "Pt", "Ge", "Ge", "Ge", "Ge", "Ge", "Ge", "Pt", "Pt", "Pt", "Pt", "Pt", "Pt", "Ge", "Ge", "Ge", "Ge", "Ge", "Ge", "Pt", "Pt", "Pt", "Pt", "Pt", "Pt", "Ge", "Ge", "Ge", "Ge", "Ge", "Ge", "Pt", "Pt", "Pt"], "cartesian_positions_angstrom": [[1.608, 0.707, -16.668], [1.759, 4.7, -16.649], [1.716, 7.905, -16.575], [3.041, 2.643, -15.9], [3.603, 6.252, -16.013], [3.5, 9.836, -15.949], [5.863, 4.47, -15.304], [5.842, 1.016, -15.142], [5.9, 8.035, -15.022], [1.66, 9.803, -13.885], [1.388, 6.275, -13.808], [4.696, 6.129, -13.72], [4.745, 9.843, -13.679], [2.921, 3.635, -13.615], [6.066, 2.866, -13.47], [0.211, 0.303, -12.348], [1.935, 8.03, -12.32], [0.037, 5.026, -12.301], [3.117, 0.254, -12.266], [3.012, 5.509, -12.242], [4.271, 7.989, -12.258], [4.256, 2.375, -12.177], [1.696, 2.32, -12.127], [1.523, 8.002, -10.444], [0.024, 0.039, -10.448], [0.009, 5.285, -10.437], [4.625, 7.984, -10.399], [3.059, 5.362, -10.385], [3.08, 10.634, -10.384], [4.559, 2.65, -10.34], [1.553, 2.648, -10.304], [0.005, 7.091, -9.829], [4.639, 9.77, -9.804], [1.535, 9.769, -9.787], [4.598, 4.436, -9.779], [3.069, 7.135, -9.75], [1.544, 4.431, -9.751], [6.135, 1.782, -9.736], [3.066, 1.741, -9.666], [0.004, 7.092, -7.92], [4.626, 9.769, -7.904], [1.534, 9.767, -7.896], [4.609, 4.441, -7.891], [3.072, 7.112, -7.876], [1.539, 4.44, -7.873], [6.142, 1.772, -7.86], [3.072, 1.76, -7.817], [0.002, 8.869, -7.261], [4.616, 6.219, -7.255], [3.08, 8.888, -7.252], [1.536, 6.218, -7.246], [-0.004, 3.553, -7.238], [3.076, 3.55, -7.227], [1.526, 0.877, -7.22], [4.617, 0.875, -7.219], [3.078, 8.882, -5.357], [0.001, 8.873, -5.363], [4.616, 0.881, -5.337], [3.076, 3.554, -5.343], [1.532, 0.884, -5.338], [-0.001, 3.553, -5.35], [4.616, 6.217, -5.36], [1.537, 6.218, -5.354], [4.616, 9.761, -4.721], [1.536, 9.762, -4.722], [-0.002, 1.776, -4.716], [4.614, 4.442, -4.72], [3.075, 1.773, -4.718], [1.537, 4.442, -4.72], [-0.0, 7.102, -4.724], [3.077, 7.104, -4.727], [4.614, 9.767, -2.836], [1.538, 9.767, -2.836], [0.0, 1.776, -2.836], [4.614, 4.44, -2.836], [3.076, 1.776, -2.836], [1.538, 4.44, -2.836], [0.0, 7.103, -2.836], [3.076, 7.103, -2.836], [0.0, 0.0, -2.205], [3.076, 0.0, -2.205], [1.538, 2.664, -2.205], [0.0, 5.327, -2.205], [4.614, 2.664, -2.205], [3.076, 5.327, -2.205], [1.538, 7.991, -2.205], [4.614, 7.991, -2.205], [0.0, 0.0, -0.312], [3.076, 0.0, -0.312], [1.538, 2.664, -0.312], [0.0, 5.327, -0.312], [4.614, 2.664, -0.312], [3.076, 5.327, -0.312], [1.538, 7.991, -0.312], [4.614, 7.991, -0.312], [4.614, 9.767, 0.312], [1.538, 9.767, 0.312], [0.0, 1.776, 0.312], [4.614, 4.44, 0.312], [3.076, 1.776, 0.312], [1.538, 4.44, 0.312], [0.0, 7.103, 0.312], [3.076, 7.103, 0.312], [4.614, 9.767, 2.199], [1.538, 9.767, 2.199], [0.0, 1.776, 2.199], [4.614, 4.44, 2.199], [3.076, 1.776, 2.199], [1.538, 4.44, 2.199], [0.0, 7.103, 2.199], [3.076, 7.103, 2.199], [3.076, 8.879, 2.83], [0.0, 8.879, 2.83], [4.614, 0.888, 2.83], [3.076, 3.552, 2.83], [1.538, 0.888, 2.83], [0.0, 3.552, 2.83], [4.614, 6.215, 2.83], [1.538, 6.215, 2.83], [3.079, 8.878, 4.718], [0.003, 8.88, 4.72], [4.612, 0.894, 4.73], [3.076, 3.549, 4.733], [1.536, 0.895, 4.727], [0.002, 3.561, 4.732], [4.611, 6.212, 4.722], [1.539, 6.214, 4.724], [4.615, 9.769, 5.341], [1.544, 9.772, 5.338], [-0.002, 1.79, 5.355], [4.61, 4.439, 5.361], [3.072, 1.776, 5.368], [1.545, 4.44, 5.363], [-0.003, 7.099, 5.338], [3.077, 7.1, 5.345], [1.55, 9.772, 7.218], [6.145, 7.094, 7.217], [4.624, 9.768, 7.224], [3.075, 7.104, 7.233], [6.143, 1.803, 7.246], [4.608, 4.438, 7.259], [1.552, 4.44, 7.263], [3.063, 1.768, 7.273], [1.526, 7.994, 7.824], [0.014, 0.018, 7.826], [4.617, 7.992, 7.846], [0.004, 5.32, 7.869], [3.089, 10.636, 7.882], [3.085, 5.341, 7.904], [4.592, 2.665, 7.906], [1.529, 2.669, 7.914], [0.034, 0.041, 9.68], [1.491, 7.993, 9.696], [4.621, 7.992, 9.742], [0.013, 5.303, 9.75], [3.108, 10.588, 9.81], [4.55, 2.659, 9.822], [3.104, 5.374, 9.846], [1.507, 2.672, 9.851], [3.046, 7.205, 10.381], [6.138, 7.076, 10.379], [4.739, 9.748, 10.384], [1.551, 4.472, 10.457], [1.497, 9.744, 10.432], [3.024, 1.703, 10.444], [6.097, 1.763, 10.464], [4.648, 4.443, 10.482], [6.058, 9.67, 12.453], [2.248, 8.183, 12.49], [2.101, 0.914, 12.584], [5.98, 6.9, 12.681], [5.506, 1.662, 12.747], [1.823, 4.873, 12.825], [5.033, 4.342, 12.811], [3.772, 9.92, 13.232], [3.654, 6.454, 13.386], [3.127, 2.87, 13.536], [0.84, 8.155, 14.701], [0.784, 0.992, 14.769], [0.555, 4.444, 14.87], [4.896, 2.742, 15.389], [5.065, 9.941, 15.372], [5.087, 6.434, 15.436], [1.911, 6.202, 16.052], [1.945, 9.839, 16.232], [1.953, 2.755, 16.156], [3.848, 4.596, 16.738], [3.86, 8.159, 16.733], [3.802, 0.956, 16.781], [0.054, 6.365, 17.766], [0.033, 9.899, 17.74], [0.005, 2.76, 17.711], [1.968, 4.546, 18.477], [2.024, 7.941, 18.456], [1.928, 0.972, 18.534], [5.063, 4.559, 19.083], [5.074, 8.206, 19.14], [5.016, 0.997, 19.046], [3.182, 6.266, 19.863], [3.117, 9.815, 19.794], [3.134, 2.774, 19.792], [0.763, 4.557, 20.785], [0.828, 7.995, 20.791], [0.862, 0.979, 20.886], [5.124, 6.381, 21.425], [4.974, 10.138, 21.517], [5.06, 2.607, 21.395]]}, "structure_relaxed_in_r2scan": {"lattice_angstrom": [[6.152, 0.0, 0.0], [0.0, 10.655, 0.0], [0.832, -1.898, 38.84]], "species": ["Pt", "Pt", "Pt", "Ge", "Ge", "Ge", "Ge", "Ge", "Ge", "Pt", "Pt", "Pt", "Pt", "Pt", "Pt", "Si", "Si", "Si", "Si", "Si", "Si", "Si", "Si", "C", "C", "C", "C", "C", "C", "C", "C", "Si", "Si", "Si", "Si", "Si", "Si", "Si", "Si", "C", "C", "C", "C", "C", "C", "C", "C", "Si", "Si", "Si", "Si", "Si", "Si", "Si", "Si", "C", "C", "C", "C", "C", "C", "C", "C", "Si", "Si", "Si", "Si", "Si", "Si", "Si", "Si", "C", "C", "C", "C", "C", "C", "C", "C", "Si", "Si", "Si", "Si", "Si", "Si", "Si", "Si", "C", "C", "C", "C", "C", "C", "C", "C", "Si", "Si", "Si", "Si", "Si", "Si", "Si", "Si", "C", "C", "C", "C", "C", "C", "C", "C", "Si", "Si", "Si", "Si", "Si", "Si", "Si", "Si", "C", "C", "C", "C", "C", "C", "C", "C", "Si", "Si", "Si", "Si", "Si", "Si", "Si", "Si", "C", "C", "C", "C", "C", "C", "C", "C", "Si", "Si", "Si", "Si", "Si", "Si", "Si", "Si", "C", "C", "C", "C", "C", "C", "C", "C", "Si", "Si", "Si", "Si", "Si", "Si", "Si", "Si", "Pt", "Pt", "Pt", "Pt", "Pt", "Pt", "Pt", "Ge", "Ge", "Ge", "Ge", "Ge", "Ge", "Pt", "Pt", "Pt", "Pt", "Pt", "Pt", "Ge", "Ge", "Ge", "Ge", "Ge", "Ge", "Pt", "Pt", "Pt", "Pt", "Pt", "Pt", "Ge", "Ge", "Ge", "Ge", "Ge", "Ge", "Pt", "Pt", "Pt"], "cartesian_positions_angstrom": [[1.499, 0.942, -16.753], [1.581, 4.828, -16.717], [1.608, 8.275, -16.577], [3.003, 2.803, -16.004], [3.392, 6.426, -15.998], [3.44, 10.063, -15.917], [5.684, 4.704, -15.439], [5.801, 1.276, -15.178], [5.775, 8.249, -15.071], [1.728, 9.771, -13.879], [1.477, 6.38, -13.792], [4.682, 6.324, -13.728], [4.791, 10.115, -13.631], [2.918, 3.548, -13.633], [5.966, 3.206, -13.533], [0.34, 0.19, -12.25], [1.96, 8.072, -12.266], [0.022, 5.248, -12.312], [3.069, 0.274, -12.249], [3.051, 5.418, -12.303], [4.293, 8.152, -12.249], [4.276, 2.365, -12.23], [1.508, 2.363, -12.206], [1.538, 8.012, -10.41], [0.051, 0.005, -10.385], [0.005, 5.333, -10.439], [4.628, 8.014, -10.388], [3.068, 5.37, -10.423], [3.078, 10.653, -10.371], [4.559, 2.632, -10.379], [1.52, 2.668, -10.348], [0.006, 7.12, -9.812], [4.638, 9.775, -9.778], [1.558, 9.761, -9.738], [4.601, 4.439, -9.815], [3.084, 7.135, -9.757], [1.539, 4.452, -9.784], [6.135, 1.776, -9.743], [3.044, 1.763, -9.699], [0.003, 7.104, -7.906], [4.625, 9.776, -7.881], [1.545, 9.764, -7.861], [4.611, 4.444, -7.911], [3.077, 7.109, -7.875], [1.537, 4.451, -7.892], [6.14, 1.776, -7.863], [3.064, 1.773, -7.837], [0.004, 8.873, -7.246], [4.618, 6.218, -7.259], [3.086, 8.882, -7.238], [1.535, 6.223, -7.249], [-0.003, 3.557, -7.254], [3.072, 3.559, -7.248], [1.528, 0.882, -7.224], [4.61, 0.886, -7.226], [3.079, 8.882, -5.348], [-0.002, 8.877, -5.352], [4.611, 0.886, -5.341], [3.074, 3.558, -5.355], [1.532, 0.888, -5.34], [-0.003, 3.555, -5.358], [4.613, 6.214, -5.36], [1.536, 6.219, -5.354], [4.615, 9.766, -4.718], [1.536, 9.766, -4.721], [-0.004, 1.779, -4.72], [4.613, 4.443, -4.724], [3.073, 1.78, -4.721], [1.535, 4.444, -4.725], [-0.003, 7.103, -4.724], [3.076, 7.105, -4.726], [4.614, 9.767, -2.836], [1.538, 9.767, -2.836], [0.0, 1.776, -2.836], [4.614, 4.44, -2.836], [3.076, 1.776, -2.836], [1.538, 4.44, -2.836], [0.0, 7.103, -2.836], [3.076, 7.103, -2.836], [0.0, 0.0, -2.205], [3.076, 0.0, -2.205], [1.538, 2.664, -2.205], [0.0, 5.327, -2.205], [4.614, 2.664, -2.205], [3.076, 5.327, -2.205], [1.538, 7.991, -2.205], [4.614, 7.991, -2.205], [0.0, 0.0, -0.312], [3.076, 0.0, -0.312], [1.538, 2.664, -0.312], [0.0, 5.327, -0.312], [4.614, 2.664, -0.312], [3.076, 5.327, -0.312], [1.538, 7.991, -0.312], [4.614, 7.991, -0.312], [4.614, 9.767, 0.312], [1.538, 9.767, 0.312], [0.0, 1.776, 0.312], [4.614, 4.44, 0.312], [3.076, 1.776, 0.312], [1.538, 4.44, 0.312], [0.0, 7.103, 0.312], [3.076, 7.103, 0.312], [4.614, 9.767, 2.199], [1.538, 9.767, 2.199], [0.0, 1.776, 2.199], [4.614, 4.44, 2.199], [3.076, 1.776, 2.199], [1.538, 4.44, 2.199], [0.0, 7.103, 2.199], [3.076, 7.103, 2.199], [3.076, 8.879, 2.83], [0.0, 8.879, 2.83], [4.614, 0.888, 2.83], [3.076, 3.552, 2.83], [1.538, 0.888, 2.83], [0.0, 3.552, 2.83], [4.614, 6.215, 2.83], [1.538, 6.215, 2.83], [3.08, 8.877, 4.719], [0.002, 8.878, 4.716], [4.616, 0.888, 4.725], [3.082, 3.549, 4.724], [1.539, 0.893, 4.724], [0.008, 3.558, 4.728], [4.618, 6.21, 4.721], [1.546, 6.213, 4.721], [4.616, 9.767, 5.347], [1.539, 9.769, 5.336], [0.0, 1.785, 5.356], [4.617, 4.439, 5.36], [3.078, 1.778, 5.358], [1.552, 4.441, 5.36], [0.006, 7.101, 5.339], [3.083, 7.101, 5.349], [1.522, 9.77, 7.211], [6.158, 7.101, 7.217], [4.608, 9.762, 7.23], [3.082, 7.107, 7.238], [6.142, 1.787, 7.245], [4.621, 4.44, 7.252], [1.558, 4.446, 7.255], [3.059, 1.77, 7.25], [1.536, 8.002, 7.846], [-0.009, 0.01, 7.86], [4.629, 7.987, 7.862], [0.016, 5.329, 7.869], [3.055, 10.641, 7.857], [3.099, 5.338, 7.899], [4.596, 2.664, 7.89], [1.527, 2.67, 7.895], [-0.039, 0.016, 9.737], [1.517, 8.005, 9.726], [4.637, 7.994, 9.754], [0.033, 5.317, 9.744], [3.029, 10.625, 9.749], [4.563, 2.666, 9.795], [3.123, 5.353, 9.84], [1.5, 2.671, 9.815], [3.081, 7.169, 10.364], [6.17, 7.086, 10.411], [4.595, 9.766, 10.357], [1.555, 4.451, 10.43], [1.466, 9.763, 10.44], [3.03, 1.739, 10.399], [6.096, 1.766, 10.47], [4.682, 4.439, 10.47], [6.709, 9.743, 12.771], [2.546, 8.01, 12.493], [2.423, 1.032, 12.576], [6.133, 6.985, 12.735], [5.729, 1.691, 12.78], [2.016, 4.84, 12.751], [5.263, 4.418, 12.788], [4.189, 9.916, 12.77], [3.836, 6.369, 13.578], [3.434, 2.922, 13.571], [0.999, 8.161, 14.762], [0.976, 0.957, 14.751], [0.888, 4.408, 14.828], [5.212, 2.764, 15.415], [5.124, 9.95, 15.162], [5.462, 6.349, 15.48], [2.378, 6.21, 15.824], [2.168, 9.844, 16.187], [2.205, 2.75, 16.108], [4.179, 4.568, 16.762], [4.109, 8.152, 16.593], [4.069, 0.957, 16.688], [0.407, 6.336, 17.741], [0.222, 9.866, 17.6], [0.309, 2.746, 17.735], [2.308, 4.661, 18.399], [2.366, 7.914, 18.38], [2.258, 0.996, 18.45], [5.398, 4.545, 19.115], [5.368, 8.138, 19.052], [5.316, 0.931, 18.996], [3.509, 6.309, 19.844], [3.387, 9.804, 19.726], [3.376, 2.809, 19.701], [1.115, 4.617, 20.776], [1.079, 8.052, 20.71], [1.118, 0.98, 20.777], [5.405, 6.36, 21.443], [5.295, 10.014, 21.456], [5.239, 2.576, 21.324]]}}], "notes_on_the_results": {"notes": ["the search could add or remove atoms at the chemical potentials given, as if from a reservoir, and the interface energy includes what that gained; had the two crystals been their only source, with pure elements left over, the same cells would give 1.99 J/m², or less if those elements reacted in turn"]}, "run_times": ["structure search with the learned potential PET-MAD, 2 runs (189 to 207 atoms): 1,165 to 1,169 s each on 16 vCPUs (AMD EPYC).", "r²SCAN relaxation in our DFT code, 2 runs (189 to 207 atoms): 833 to 1,186 s each on 16 vCPUs (Intel Xeon).", "r²SCAN single point in our DFT code (189 atoms): 542 s on 16 vCPUs (AMD EPYC).", "r²SCAN single point in our DFT code (207 atoms): 252 s on 16 vCPUs (AMD EPYC)."]}